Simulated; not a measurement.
{"formula": "Mn4Se2S3", "space_group": "C2/m", "property": "magnetic moments under pressure", "method": {"name": "r²SCAN, from cells of slightly less and more volume with the shape and atoms relaxed, at 0 K", "program": "dft", "known_error": "In our tests of r²SCAN on three strongly magnetic metals, the net moment's fall with pressure was within 12% of the measured one in two of them, but three times too small in YFe₂, and in 29 crystals whose d ln m/d ln V was 1 or more, another meta-GGA found no magnetic order in half, and typically differed by a factor of two in the rest."}, "notes": ["r²SCAN can give V, Cr or Mn moments that are too large, or that the real metal lacks, and may then make it far too soft. In one test, on ten metals in which a third or more of the atoms were of those elements and had at least 1 μB, three bulk moduli were 24 to 43% below the measured ones, and the rest within 18%.", "The remaining notes are on the crystal's structure and ground state.", "Without a U, r²SCAN can turn an insulating sulfide or selenide with moments into a metal, as r²SCAN did GaV₄S₈ in our tests, though most such metals had no gap in HSE06 either.", "r²SCAN can give a metal moments that are too large, or that the real one lacks, and can choose the wrong order.", "r²SCAN's large moments on Mn made several metals' volumes over 5% too large in our tests."], "caution": "The crystal's structure or ground state is in some doubt; see the notes after the results.", "structure": {"cell": {"a": 12.07, "b": 3.57, "c": 8.985, "beta": 118.25}, "sites": [["Mn", "4i", 0.2015, 0, 0.2972], ["Mn", "4i", 0.3977, 0, 0.1013], ["Se", "4i", 0.399, 0, 0.6062], ["S", "2a", 0, 0, 0], ["S", "4i", 0.2108, 0, 0.8133]], "relaxed_in": "r²SCAN", "starting_structure": "a calculated one from the Alexandria database"}, "values": {"log_moment_slope_with_log_volume": 0.23, "hydrostatic_bulk_modulus_GPa": 59.4}, "ground_state": {"method": "r²SCAN", "program": "dft", "energy_above_hull_meV_per_atom": 58, "magnetic_order": "antiferromagnetic"}, "notes_on_the_results": {"notes": ["With 2% less and more volume (steps of 0.02 in ln V), and the shape and atoms relaxed, in the same magnetic order, the pressure changes by +1.25 and −1.13 GPa, which is a bulk modulus of 59.4 GPa. Each 1% of volume changes a by 0.37%, b by 0.23% and c by 0.44%, and the angles too.", "The integral of the spin density's size, which is 2.02 μB per atom, changes by −0.48% when squeezed and by +0.46% when stretched, so d ln m/d ln V is 0.23.", "The remaining notes are on the crystal's structure and ground state.", "In its magnetic order, a distortion strains the crystal by up to 0.6% and shifts atoms by up to 0.02 Å, which is averaged out in the structure that is given."]}, "run_times": {"this_property": ["r²SCAN relaxation in a fixed cell, 9 runs (18 atoms, 270 k-points, spin-polarised): from 93 s (2 steps) to 3.2 min (5 steps) on 16 vCPUs (Intel Xeon), summing to 20 min."]}}